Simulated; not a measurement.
{"formula": "FrAuPo", "space_group": "Pmma", "property": "effective masses", "method": {"name": "r²SCAN+rVV10 without spin–orbit coupling or phonons, as the bare bands' conductivity masses, averaged over each edge's carriers at 300 K", "program": "The DFT code and BoltzTraP2 26.3.1", "known_error": "Without spin–orbit coupling, masses in compounds of Tl, Pb, Bi, Po or At can be far off, and in our tests on two lead chalcogenides were about four times the measured ones or more."}, "notes": ["A carrier's mass is the harmonic mean over directions.", "The distance to the next band is the least at one k-point, among the states within 0.1 eV of the edge.", "Spin–orbit coupling on its heavy atoms can change the masses markedly.", "Coordinates of k are in the reciprocal axes of the conventional cell.", "The remaining notes are on the crystal's structure and ground state.", "Nearly all the compounds of Fr and Po from which the hull is built are copies of like elements' compounds, so a missing competing phase is likelier than usual.", "The ground state's two gaps alone don't show whether spin–orbit coupling has inverted the bands.", "Without spin–orbit coupling, the gap in r²SCAN+rVV10 of a compound of Pb, Bi or Po can be far wider than the real one, as it is in PbTe and Bi₂Te₃.", "With spin–orbit coupling a gap in r²SCAN+rVV10 is usually too narrow, unless the bands are inverted, so it needn't be nearer the real one than the gap without."], "caution": "Some of these results are doubtful; see the notes after them.", "structure": {"cell": {"a": 6.091, "b": 5.607, "c": 7.328}, "sites": [["Fr", "2e", 0.25, 0, 0.2695], ["Au", "2b", 0, 0.5, 0], ["Po", "2f", 0.25, 0.5, 0.6938]], "relaxed_in": "r²SCAN+rVV10", "starting_structure": "a guess, made by putting other elements into another crystal's structure, with its cell estimated from like compounds, by learned potentials and a fit to DFT's volumes"}, "values": {"electron_mass_mₑ": 0.28, "electron_masses_by_direction_mₑ": {"along a": 0.14, "along b": 0.45, "along c": 0.61}, "electron_density_of_states_mass_mₑ": 0.46, "effective_density_of_conduction_states_at_300_K_per_cm3": 7.9e+18, "conduction_bottom_at": "near k = (0, 0, 0.09)", "distance_to_the_next_conduction_band_eV": 0.43, "hole_mass_mₑ": 0.65, "hole_masses_by_direction_mₑ": {"along b": 0.56, "along c": 0.68, "along a": 0.76}, "hole_density_of_states_mass_mₑ": 0.62, "effective_density_of_valence_states_at_300_K_per_cm3": 1.2e+19, "valence_top_at": "Γ", "distance_to_the_next_valence_band_eV": 0.32}, "ground_state": {"method": "r²SCAN+rVV10", "program": "dft", "energy_above_hull_meV_per_atom": 0, "magnetic_order": "none"}, "notes_on_the_results": {"notes": ["With spin–orbit coupling the valence top is at the zone-boundary point k = (0, 0, 0.5), so the holes' masses may differ from these."]}, "run_times": {"this_property": ["r²SCAN+rVV10 single point with band energies, 2 runs (6 atoms, 36 k-points): 18 s (bands at 1 k-point) and 30 s (bands at 45 k-points) on 4 vCPUs (Intel Xeon).", "r²SCAN+rVV10 single point with band energies, 5 runs (6 atoms, 36 k-points): from 12 s (bands at 320 k-points) to 25 s (bands at 252 k-points) on 16 vCPUs, summing to 91 s.", "BoltzTraP2, band interpolation and Boltzmann transport (6 atoms, 4 bands, 682 irreducible k-points): 14 s on 4 vCPUs (AMD EPYC).", "Together these used 28 vCPU-minutes."]}}